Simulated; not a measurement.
{"formula": "Zn2GeSiN4", "space_group": "I-4", "property": "refractive index and optical absorption", "method": {"name": "r²SCAN by independent particles, moved to HSE06's gap, without excitons, local fields, phonons or spin–orbit coupling", "program": "dft", "known_error": "In our tests on 54 crystals with direct gaps over 1.2 eV, it missed the refractive index measured below the gap by 3% on average, while Abbe numbers were about a quarter too high, and absorption near the edge was often only half the measured."}, "notes": ["The remaining notes are on the crystal's structure and ground state.", "The gap in r²SCAN is typically 20 to 30% too narrow, by our tests."], "structure": {"cell": {"a": 4.496, "c": 8.515}, "sites": [["Zn", "2a", 0, 0, 0], ["Zn", "2c", 0, 0.5, 0.25], ["Ge", "2b", 0, 0, 0.5], ["Si", "2d", 0, 0.5, 0.75], ["N", "8g", 0.2059, 0.2607, 0.6299]], "relaxed_in": "r²SCAN", "starting_structure": "a calculated one from the Open Quantum Materials Database"}, "values": {"refractive_index_at_long_wavelengths": 2.17, "electronic_permittivity": 4.73, "refractive_index_at_589_nm": 2.22, "refractive_index_at_589_nm_by_polarisation": {"across c": 2.23, "along c": 2.22}, "birefringence_at_long_wavelengths": 0.006, "birefringence_at_589_nm": 0.005, "abbe_number": 33, "onset_of_direct_absorption_at_1_per_μm_eV": 4.1, "onset_above_band_gap_eV": 0.09, "onset_of_direct_absorption_at_10_per_μm_eV": 5.07, "direct_absorption_at_589_nm_per_μm": 0, "efficiency_of_an_ideal_solar_cell_0.5_μm_thick_by_direct_absorption_percent": 0.0}, "ground_state": {"method": "r²SCAN", "program": "dft", "energy_above_hull_meV_per_atom": 9, "magnetic_order": "none"}, "notes_on_the_results": {"notes": ["Every transition is moved up by 1.00 eV, which makes the least direct gap 4.01 eV, as in HSE06. That is also its band gap, to within 0.02 eV.", "The transition across r²SCAN's least direct gap, at Γ, is allowed: its Kane energy 2|p|²/m is 3.0 eV, as a mean over polarisations (0.00 across c and 9.1 along c).", "Some polarisation reaches 1 per μm at 4.03 eV, and at 4.19 eV all of them do, a spread of 0.17 eV. By axis, it is first reached at 4.19 eV across c and 4.03 eV along c.", "Up to 11 eV, the mean ε₂, smoothed, has peaks of 6.4 at 7.9 eV and 6.4 at 9.6 eV.", "The onsets share the error of HSE06's gap. In our tests on crystals other than halides to which it gave 4 to 6 eV, HSE06 missed 14 measured band gaps by 0.4 eV on average, nearly always too narrow, and 28 edges of absorption by as much, either way."]}, "run_times": {"this_property": ["HSE06 single point with band energies (8 atoms, 75 k-points, bands at 3 k-points): 24 s on 16 vCPUs (AMD EPYC).", "r²SCAN single point with independent-particle optics, 2 runs (8 atoms, 200 k-points): 11 s (1 k-point for the optics, 13 empty bands) and 2.9 min (22 empty bands) on 4 vCPUs (Intel Xeon).", "Together these used 19 vCPU-minutes."]}}